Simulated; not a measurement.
{"series": "An insertion into one of a surface atom's bonds (the etchant: CF₂; the surface: Si(110), with one H on each top Si atom; the site: 1; the atom's end groups: H; the atom's bonds to the solid: 3; the kind of bond: one to the solid)", "what_changes": "the bond", "about": "These values are gathered from the members' own records, and the series may have further members that aren't given here. A pair of members is compared in the methods that have both. The methods disagree on it if two put it in opposite orders, each by more than any stated margin, and it's otherwise too close to tell if one is within that margin. Signs are counted likewise. A percentage is null where the mean size is within the margin. Agreement between methods doesn't show that they're right.", "quantities": [{"quantity": "the barrier from the lowest earlier minimum on the surface to the saddle, in eV", "methods_and_checks": ["Plane-wave PAW DFT on slabs in VASP 6.6.1, with no zero-point terms. A learned potential proposed the structures, r²SCAN+rVV10 converged them, and any other method is a single point on those. Where 17 saddles from the same search were set against experiments, mostly for small molecules on silicon and metals, r²SCAN+rVV10's energy from the gas was off by 0.38 eV on average (70% of their mean size), and too low in 16. Against seven measured activation energies of eliminations from silanes, halodisilanes and germanes in the gas, r²SCAN+rVV10 with zero-point terms was off by 0.18 eV on average (8%), and missed our mark on the changes between like reactions (0.28 eV off, or about 100% of their mean size). On those molecules ωB97M-V (7%) and CCSD(T) (5%) met our marks. These checks, and any counts of repeated searches, are from calculations in our DFT code, another code. The quickest 26 of 28 steps that were searched afresh in both codes had the same sort of outcome, though in one a search found only a part of the path. Their r²SCAN+rVV10 barriers and other energies differed by a mean 0.018 eV (under 2%), and by at most 0.05 eV but for two reaction energies (0.13 and 0.28 eV), whose searches probably found different products. The other 2 weren't compared. RPBE has no dispersion term, so can put a state that dispersion binds, as it does a large adsorbed molecule, far too high. The methods' agreement is therefore also counted without it. A value “on a cluster” is a hybrid's on the slab, corrected to the named method on a cluster that is cut from it, and so isn't independent of that hybrid's."], "members": [{"member": "to *Si (a back bond)", "r²SCAN+rVV10": 1.34, "CCSD(T) on a cluster": 1.8, "HSE06-D3(BJ)": 1.51, "rev-vdW-DF2": 1.32, "RPBE": 1.94, "ωB97M-V on a cluster": 1.76}, {"member": "to *SiH (a chain bond)", "r²SCAN+rVV10": 0.33, "CCSD(T) on a cluster": 0.82, "HSE06-D3(BJ)": 0.51, "rev-vdW-DF2": 0.3, "RPBE": 0.58, "ωB97M-V on a cluster": 0.81}], "agreement": {"margin": 0.03, "all methods but CCSD(T) on a cluster and RPBE and ωB97M-V on a cluster": {"on_each_member's_sign": {"agree": 2, "disagree": 0}, "on_each_pair's_order": {"agree": 1, "disagree": 0}}, "all methods": {"on_each_member's_sign": {"agree": 2, "disagree": 0}, "on_each_pair's_order": {"agree": 1, "disagree": 0}}, "HSE06-D3(BJ) against r²SCAN+rVV10": {"on_each_member's_sign": {"agree": 2, "disagree": 0}, "on_each_pair's_order": {"agree": 1, "disagree": 0}, "mean_difference": 0.175, "mean_absolute_difference_as_percent_of_the_mean_size": 21.0, "mean_absolute_difference_in_changes_between_members_as_percent_of_their_mean_size": 1.0}, "rev-vdW-DF2 against r²SCAN+rVV10": {"on_each_member's_sign": {"agree": 2, "disagree": 0}, "on_each_pair's_order": {"agree": 1, "disagree": 0}, "mean_difference": -0.025, "mean_absolute_difference_as_percent_of_the_mean_size": 3.0, "mean_absolute_difference_in_changes_between_members_as_percent_of_their_mean_size": 1.0}, "CCSD(T) on a cluster against r²SCAN+rVV10": {"on_each_member's_sign": {"agree": 2, "disagree": 0}, "on_each_pair's_order": {"agree": 1, "disagree": 0}, "mean_difference": 0.475, "mean_absolute_difference_as_percent_of_the_mean_size": 56.9, "mean_absolute_difference_in_changes_between_members_as_percent_of_their_mean_size": 3.0}, "RPBE against r²SCAN+rVV10": {"on_each_member's_sign": {"agree": 2, "disagree": 0}, "on_each_pair's_order": {"agree": 1, "disagree": 0}, "mean_difference": 0.425, "mean_absolute_difference_as_percent_of_the_mean_size": 50.9, "mean_absolute_difference_in_changes_between_members_as_percent_of_their_mean_size": 34.7}, "ωB97M-V on a cluster against r²SCAN+rVV10": {"on_each_member's_sign": {"agree": 2, "disagree": 0}, "on_each_pair's_order": {"agree": 1, "disagree": 0}, "mean_difference": 0.45, "mean_absolute_difference_as_percent_of_the_mean_size": 53.9, "mean_absolute_difference_in_changes_between_members_as_percent_of_their_mean_size": 5.9}}}, {"quantity": "the largest rise on the whole way from the reactants to the products, any desorption included, in eV", "methods_and_checks": ["Plane-wave PAW DFT on slabs in VASP 6.6.1, with no zero-point terms. A learned potential proposed the structures, r²SCAN+rVV10 converged them, and any other method is a single point on those. Where 17 saddles from the same search were set against experiments, mostly for small molecules on silicon and metals, r²SCAN+rVV10's energy from the gas was off by 0.38 eV on average (70% of their mean size), and too low in 16. Against seven measured activation energies of eliminations from silanes, halodisilanes and germanes in the gas, r²SCAN+rVV10 with zero-point terms was off by 0.18 eV on average (8%), and missed our mark on the changes between like reactions (0.28 eV off, or about 100% of their mean size). On those molecules ωB97M-V (7%) and CCSD(T) (5%) met our marks. These checks, and any counts of repeated searches, are from calculations in our DFT code, another code. The quickest 26 of 28 steps that were searched afresh in both codes had the same sort of outcome, though in one a search found only a part of the path. Their r²SCAN+rVV10 barriers and other energies differed by a mean 0.018 eV (under 2%), and by at most 0.05 eV but for two reaction energies (0.13 and 0.28 eV), whose searches probably found different products. The other 2 weren't compared. RPBE has no dispersion term, so can put a state that dispersion binds, as it does a large adsorbed molecule, far too high. The methods' agreement is therefore also counted without it. A value “on a cluster” is a hybrid's on the slab, corrected to the named method on a cluster that is cut from it, and so isn't independent of that hybrid's."], "members": [{"member": "to *Si (a back bond)", "r²SCAN+rVV10": 1.34, "CCSD(T) on a cluster": 1.8, "HSE06-D3(BJ)": 1.51, "rev-vdW-DF2": 1.32, "RPBE": 2.03, "ωB97M-V on a cluster": 1.76}, {"member": "to *SiH (a chain bond)", "r²SCAN+rVV10": 0.33, "CCSD(T) on a cluster": 0.82, "HSE06-D3(BJ)": 0.51, "rev-vdW-DF2": 0.3, "RPBE": 0.66, "ωB97M-V on a cluster": 0.81}], "agreement": {"margin": 0.03, "all methods but CCSD(T) on a cluster and RPBE and ωB97M-V on a cluster": {"on_each_member's_sign": {"agree": 2, "disagree": 0}, "on_each_pair's_order": {"agree": 1, "disagree": 0}}, "all methods": {"on_each_member's_sign": {"agree": 2, "disagree": 0}, "on_each_pair's_order": {"agree": 1, "disagree": 0}}, "HSE06-D3(BJ) against r²SCAN+rVV10": {"on_each_member's_sign": {"agree": 2, "disagree": 0}, "on_each_pair's_order": {"agree": 1, "disagree": 0}, "mean_difference": 0.175, "mean_absolute_difference_as_percent_of_the_mean_size": 21.0, "mean_absolute_difference_in_changes_between_members_as_percent_of_their_mean_size": 1.0}, "rev-vdW-DF2 against r²SCAN+rVV10": {"on_each_member's_sign": {"agree": 2, "disagree": 0}, "on_each_pair's_order": {"agree": 1, "disagree": 0}, "mean_difference": -0.025, "mean_absolute_difference_as_percent_of_the_mean_size": 3.0, "mean_absolute_difference_in_changes_between_members_as_percent_of_their_mean_size": 1.0}, "CCSD(T) on a cluster against r²SCAN+rVV10": {"on_each_member's_sign": {"agree": 2, "disagree": 0}, "on_each_pair's_order": {"agree": 1, "disagree": 0}, "mean_difference": 0.475, "mean_absolute_difference_as_percent_of_the_mean_size": 56.9, "mean_absolute_difference_in_changes_between_members_as_percent_of_their_mean_size": 3.0}, "RPBE against r²SCAN+rVV10": {"on_each_member's_sign": {"agree": 2, "disagree": 0}, "on_each_pair's_order": {"agree": 1, "disagree": 0}, "mean_difference": 0.51, "mean_absolute_difference_as_percent_of_the_mean_size": 61.1, "mean_absolute_difference_in_changes_between_members_as_percent_of_their_mean_size": 35.6}, "ωB97M-V on a cluster against r²SCAN+rVV10": {"on_each_member's_sign": {"agree": 2, "disagree": 0}, "on_each_pair's_order": {"agree": 1, "disagree": 0}, "mean_difference": 0.45, "mean_absolute_difference_as_percent_of_the_mean_size": 53.9, "mean_absolute_difference_in_changes_between_members_as_percent_of_their_mean_size": 5.9}}}, {"quantity": "the saddle's energy from the gas, in eV", "methods_and_checks": ["Plane-wave PAW DFT on slabs in VASP 6.6.1, with no zero-point terms. A learned potential proposed the structures, r²SCAN+rVV10 converged them, and any other method is a single point on those. Where 17 saddles from the same search were set against experiments, mostly for small molecules on silicon and metals, r²SCAN+rVV10's energy from the gas was off by 0.38 eV on average (70% of their mean size), and too low in 16. Against seven measured activation energies of eliminations from silanes, halodisilanes and germanes in the gas, r²SCAN+rVV10 with zero-point terms was off by 0.18 eV on average (8%), and missed our mark on the changes between like reactions (0.28 eV off, or about 100% of their mean size). On those molecules ωB97M-V (7%) and CCSD(T) (5%) met our marks. These checks, and any counts of repeated searches, are from calculations in our DFT code, another code. The quickest 26 of 28 steps that were searched afresh in both codes had the same sort of outcome, though in one a search found only a part of the path. Their r²SCAN+rVV10 barriers and other energies differed by a mean 0.018 eV (under 2%), and by at most 0.05 eV but for two reaction energies (0.13 and 0.28 eV), whose searches probably found different products. The other 2 weren't compared. RPBE has no dispersion term, so can put a state that dispersion binds, as it does a large adsorbed molecule, far too high. The methods' agreement is therefore also counted without it. A value “on a cluster” is a hybrid's on the slab, corrected to the named method on a cluster that is cut from it, and so isn't independent of that hybrid's."], "members": [{"member": "to *Si (a back bond)", "r²SCAN+rVV10": 1.19, "CCSD(T) on a cluster": 1.67, "HSE06-D3(BJ)": 1.38, "rev-vdW-DF2": 1.17, "RPBE": 2.03, "ωB97M-V on a cluster": 1.64}, {"member": "to *SiH (a chain bond)", "r²SCAN+rVV10": 0.18, "CCSD(T) on a cluster": 0.7, "HSE06-D3(BJ)": 0.38, "rev-vdW-DF2": 0.15, "RPBE": 0.66, "ωB97M-V on a cluster": 0.67}], "agreement": {"margin": 0.03, "all methods but CCSD(T) on a cluster and RPBE and ωB97M-V on a cluster": {"on_each_member's_sign": {"agree": 2, "disagree": 0}, "on_each_pair's_order": {"agree": 1, "disagree": 0}}, "all methods": {"on_each_member's_sign": {"agree": 2, "disagree": 0}, "on_each_pair's_order": {"agree": 1, "disagree": 0}}, "HSE06-D3(BJ) against r²SCAN+rVV10": {"on_each_member's_sign": {"agree": 2, "disagree": 0}, "on_each_pair's_order": {"agree": 1, "disagree": 0}, "mean_difference": 0.195, "mean_absolute_difference_as_percent_of_the_mean_size": 28.5, "mean_absolute_difference_in_changes_between_members_as_percent_of_their_mean_size": 1.0}, "rev-vdW-DF2 against r²SCAN+rVV10": {"on_each_member's_sign": {"agree": 2, "disagree": 0}, "on_each_pair's_order": {"agree": 1, "disagree": 0}, "mean_difference": -0.025, "mean_absolute_difference_as_percent_of_the_mean_size": 3.6, "mean_absolute_difference_in_changes_between_members_as_percent_of_their_mean_size": 1.0}, "CCSD(T) on a cluster against r²SCAN+rVV10": {"on_each_member's_sign": {"agree": 2, "disagree": 0}, "on_each_pair's_order": {"agree": 1, "disagree": 0}, "mean_difference": 0.5, "mean_absolute_difference_as_percent_of_the_mean_size": 73.0, "mean_absolute_difference_in_changes_between_members_as_percent_of_their_mean_size": 4.0}, "RPBE against r²SCAN+rVV10": {"on_each_member's_sign": {"agree": 2, "disagree": 0}, "on_each_pair's_order": {"agree": 1, "disagree": 0}, "mean_difference": 0.66, "mean_absolute_difference_as_percent_of_the_mean_size": 96.4, "mean_absolute_difference_in_changes_between_members_as_percent_of_their_mean_size": 35.6}, "ωB97M-V on a cluster against r²SCAN+rVV10": {"on_each_member's_sign": {"agree": 2, "disagree": 0}, "on_each_pair's_order": {"agree": 1, "disagree": 0}, "mean_difference": 0.47, "mean_absolute_difference_as_percent_of_the_mean_size": 68.6, "mean_absolute_difference_in_changes_between_members_as_percent_of_their_mean_size": 4.0}}}, {"quantity": "the adsorption energy, in eV", "methods_and_checks": ["Plane-wave PAW DFT on slabs in VASP 6.6.1, with no zero-point terms. A learned potential proposed the structures, r²SCAN+rVV10 converged them, and any other method is a single point on those. Where 17 saddles from the same search were set against experiments, mostly for small molecules on silicon and metals, r²SCAN+rVV10's energy from the gas was off by 0.38 eV on average (70% of their mean size), and too low in 16. Against seven measured activation energies of eliminations from silanes, halodisilanes and germanes in the gas, r²SCAN+rVV10 with zero-point terms was off by 0.18 eV on average (8%), and missed our mark on the changes between like reactions (0.28 eV off, or about 100% of their mean size). On those molecules ωB97M-V (7%) and CCSD(T) (5%) met our marks. These checks, and any counts of repeated searches, are from calculations in our DFT code, another code. The quickest 26 of 28 steps that were searched afresh in both codes had the same sort of outcome, though in one a search found only a part of the path. Their r²SCAN+rVV10 barriers and other energies differed by a mean 0.018 eV (under 2%), and by at most 0.05 eV but for two reaction energies (0.13 and 0.28 eV), whose searches probably found different products. The other 2 weren't compared. RPBE has no dispersion term, so can put a state that dispersion binds, as it does a large adsorbed molecule, far too high. The methods' agreement is therefore also counted without it. A value “on a cluster” is a hybrid's on the slab, corrected to the named method on a cluster that is cut from it, and so isn't independent of that hybrid's."], "members": [{"member": "to *Si (a back bond)", "r²SCAN+rVV10": -0.16, "CCSD(T) on a cluster": -0.13, "HSE06-D3(BJ)": -0.13, "rev-vdW-DF2": -0.15, "RPBE": 0.09, "ωB97M-V on a cluster": -0.13}, {"member": "to *SiH (a chain bond)", "r²SCAN+rVV10": -0.16, "CCSD(T) on a cluster": -0.12, "HSE06-D3(BJ)": -0.13, "rev-vdW-DF2": -0.15, "RPBE": 0.09, "ωB97M-V on a cluster": -0.13}], "agreement": {"margin": 0.03, "all methods but CCSD(T) on a cluster and RPBE and ωB97M-V on a cluster": {"on_each_member's_sign": {"agree": 2, "disagree": 0}, "on_each_pair's_order": {"agree": 0, "disagree": 0, "too_close_to_tell": 1}}, "all methods": {"on_each_member's_sign": {"agree": 0, "disagree": 2}, "on_each_pair's_order": {"agree": 0, "disagree": 0, "too_close_to_tell": 1}}, "HSE06-D3(BJ) against r²SCAN+rVV10": {"on_each_member's_sign": {"agree": 2, "disagree": 0}, "on_each_pair's_order": {"agree": 0, "disagree": 0, "too_close_to_tell": 1}, "mean_difference": 0.03, "mean_absolute_difference_as_percent_of_the_mean_size": 18.8, "mean_absolute_difference_in_changes_between_members_as_percent_of_their_mean_size": null}, "rev-vdW-DF2 against r²SCAN+rVV10": {"on_each_member's_sign": {"agree": 2, "disagree": 0}, "on_each_pair's_order": {"agree": 0, "disagree": 0, "too_close_to_tell": 1}, "mean_difference": 0.01, "mean_absolute_difference_as_percent_of_the_mean_size": 6.3, "mean_absolute_difference_in_changes_between_members_as_percent_of_their_mean_size": null}, "CCSD(T) on a cluster against r²SCAN+rVV10": {"on_each_member's_sign": {"agree": 2, "disagree": 0}, "on_each_pair's_order": {"agree": 0, "disagree": 0, "too_close_to_tell": 1}, "mean_difference": 0.035, "mean_absolute_difference_as_percent_of_the_mean_size": 21.9, "mean_absolute_difference_in_changes_between_members_as_percent_of_their_mean_size": null}, "RPBE against r²SCAN+rVV10": {"on_each_member's_sign": {"agree": 0, "disagree": 2}, "on_each_pair's_order": {"agree": 0, "disagree": 0, "too_close_to_tell": 1}, "mean_difference": 0.25, "mean_absolute_difference_as_percent_of_the_mean_size": 156.2, "mean_absolute_difference_in_changes_between_members_as_percent_of_their_mean_size": null}, "ωB97M-V on a cluster against r²SCAN+rVV10": {"on_each_member's_sign": {"agree": 2, "disagree": 0}, "on_each_pair's_order": {"agree": 0, "disagree": 0, "too_close_to_tell": 1}, "mean_difference": 0.03, "mean_absolute_difference_as_percent_of_the_mean_size": 18.8, "mean_absolute_difference_in_changes_between_members_as_percent_of_their_mean_size": null}}}, {"quantity": "the reaction energy, in eV", "methods_and_checks": ["Plane-wave PAW DFT on slabs in VASP 6.6.1, with no zero-point terms. A learned potential proposed the structures, r²SCAN+rVV10 converged them, and any other method is a single point on those. Where 17 saddles from the same search were set against experiments, mostly for small molecules on silicon and metals, r²SCAN+rVV10's energy from the gas was off by 0.38 eV on average (70% of their mean size), and too low in 16. Against seven measured activation energies of eliminations from silanes, halodisilanes and germanes in the gas, r²SCAN+rVV10 with zero-point terms was off by 0.18 eV on average (8%), and missed our mark on the changes between like reactions (0.28 eV off, or about 100% of their mean size). On those molecules ωB97M-V (7%) and CCSD(T) (5%) met our marks. These checks, and any counts of repeated searches, are from calculations in our DFT code, another code. The quickest 26 of 28 steps that were searched afresh in both codes had the same sort of outcome, though in one a search found only a part of the path. Their r²SCAN+rVV10 barriers and other energies differed by a mean 0.018 eV (under 2%), and by at most 0.05 eV but for two reaction energies (0.13 and 0.28 eV), whose searches probably found different products. The other 2 weren't compared. RPBE has no dispersion term, so can put a state that dispersion binds, as it does a large adsorbed molecule, far too high. The methods' agreement is therefore also counted without it. A value “on a cluster” is a hybrid's on the slab, corrected to the named method on a cluster that is cut from it, and so isn't independent of that hybrid's."], "members": [{"member": "to *Si (a back bond)", "r²SCAN+rVV10": -1.3, "CCSD(T) on a cluster": -1.04, "HSE06-D3(BJ)": -1.13, "rev-vdW-DF2": -1.19, "RPBE": -0.28, "ωB97M-V on a cluster": -1.13}, {"member": "to *SiH (a chain bond)", "r²SCAN+rVV10": -1.57, "CCSD(T) on a cluster": -1.36, "HSE06-D3(BJ)": -1.5, "rev-vdW-DF2": -1.47, "RPBE": -0.79, "ωB97M-V on a cluster": -1.46}], "agreement": {"margin": 0.03, "all methods but CCSD(T) on a cluster and RPBE and ωB97M-V on a cluster": {"on_each_member's_sign": {"agree": 2, "disagree": 0}, "on_each_pair's_order": {"agree": 1, "disagree": 0}}, "all methods": {"on_each_member's_sign": {"agree": 2, "disagree": 0}, "on_each_pair's_order": {"agree": 1, "disagree": 0}}, "HSE06-D3(BJ) against r²SCAN+rVV10": {"on_each_member's_sign": {"agree": 2, "disagree": 0}, "on_each_pair's_order": {"agree": 1, "disagree": 0}, "mean_difference": 0.12, "mean_absolute_difference_as_percent_of_the_mean_size": 8.4, "mean_absolute_difference_in_changes_between_members_as_percent_of_their_mean_size": 37.0}, "rev-vdW-DF2 against r²SCAN+rVV10": {"on_each_member's_sign": {"agree": 2, "disagree": 0}, "on_each_pair's_order": {"agree": 1, "disagree": 0}, "mean_difference": 0.105, "mean_absolute_difference_as_percent_of_the_mean_size": 7.3, "mean_absolute_difference_in_changes_between_members_as_percent_of_their_mean_size": 3.7}, "CCSD(T) on a cluster against r²SCAN+rVV10": {"on_each_member's_sign": {"agree": 2, "disagree": 0}, "on_each_pair's_order": {"agree": 1, "disagree": 0}, "mean_difference": 0.235, "mean_absolute_difference_as_percent_of_the_mean_size": 16.4, "mean_absolute_difference_in_changes_between_members_as_percent_of_their_mean_size": 18.5}, "RPBE against r²SCAN+rVV10": {"on_each_member's_sign": {"agree": 2, "disagree": 0}, "on_each_pair's_order": {"agree": 1, "disagree": 0}, "mean_difference": 0.9, "mean_absolute_difference_as_percent_of_the_mean_size": 62.7, "mean_absolute_difference_in_changes_between_members_as_percent_of_their_mean_size": 88.9}, "ωB97M-V on a cluster against r²SCAN+rVV10": {"on_each_member's_sign": {"agree": 2, "disagree": 0}, "on_each_pair's_order": {"agree": 1, "disagree": 0}, "mean_difference": 0.14, "mean_absolute_difference_as_percent_of_the_mean_size": 9.8, "mean_absolute_difference_in_changes_between_members_as_percent_of_their_mean_size": 22.2}}}]}